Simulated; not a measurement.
{"formula": "Sn", "space_group": "I4_1/amd", "property": "Bader charges", "method": {"name": "r²SCAN, with Bader's analysis of the density", "program": "our DFT code", "known_error": "In our tests on over 100 crystals, our DFT code's and VASP's mean charges of an element differed by 0.01 e in the median, and by about 0.3 e at most, in perchlorates, where our DFT code's match a calculation with all the electrons."}, "notes": ["A Bader charge is not an oxidation state: in a salt it's usually smaller, and in an alloy it also counts how the atoms share the space.", "Our own script averages the atoms' charges, and gives any maximum of the density on a bond between two like atoms of a non-metal or metalloid to those atoms.", "Electrons between the atoms, as in an electride, count as an atom's unless the density has a maximum there.", "The values leave out spin–orbit coupling.", "The remaining notes are on the crystal's structure and ground state.", "A crystal with this formula and space group has been made, but this one began from another, predicted structure, and needn't have the same arrangement of atoms.", "r²SCAN puts grey tin, the reference for Sn, about 0.1 eV per atom too far below white tin, the metal (against the real difference in Mehl et al., arXiv:2010.07168). So a metal's formation energy can be about 0.1 eV too high for each Sn atom, as our fit to measured intermetallics also finds, with a wide scatter. That changes its energy above the hull only where elemental Sn is a competing phase."], "caution": "The crystal's structure or ground state is in some doubt; see the notes after the results.", "values": {"mean_charges_e": {"Sn": 0.0}, "mean_basin_volumes_Å3": {"Sn": 28.4}}, "structure": {"origin_choice": 2, "cell": {"a": 8.507, "c": 3.135}, "sites": [["Sn", "8c", 0, 0, 0]], "relaxed_in": "r²SCAN", "starting_structure": "a calculated one from the Open Quantum Materials Database"}, "ground_state": {"method": "r²SCAN", "program": "our DFT code", "energy_above_hull_meV_per_atom": 227, "magnetic_order": "none"}, "notes_on_the_results": {"notes": ["The remaining notes are on the crystal's structure and ground state.", "Another structure of this formula, a measured one (COD 9008568) in space group Fd-3m, lies 227 meV per atom below the crystal."]}, "run_times": {"this_property": ["Our DFT code, r²SCAN single point with Bader charges (4 atoms, 2,187 k-points): 36 s on 4 vCPUs (Intel Xeon)."]}}